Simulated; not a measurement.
{"formula": "FeCoSn2", "space_group": "P2/m", "property": "Mössbauer parameters", "of": {"nucleus": "119Sn"}, "method": {"name": "r²SCAN", "program": "dft", "known_error": "In our tests its isomer shifts missed 27 measured ones by 0.12 mm/s on average, and its splittings were typically a quarter off, and too large for tin(II)."}, "notes": ["The parameters are for atoms at rest. Velocities are for the γ ray of 23.87 keV. The splitting has the sign of eQVzz, for the excited level's tabulated quadrupole moment Q of −132 mb (Stone, IAEA, INDC(NDS)-0833, 2021). A site's number counts its element's sites in the structure's order.", "The hyperfine field rests on the calculated magnetic order, leaves out its orbital and dipolar parts, and isn't given as a value. At Sb in Pd₂MnSb it was 15% too large (Phys. Rev. C 13, OSTI 7362589).", "The isomer shift is against CaSnO₃ or SnO₂, from the density at the nucleus by a straight line that is fitted to the measured shifts of 27 sites. How well it ranks similar crystals hasn't been tested.", "Spin–orbit coupling is left out, which can move the gradients at and beside Sn. In our tests it moved some heavy elements' by next to nothing, and Bi's in Bi₂Se₃ by over half.", "The gradients are those of the magnetic state, whose order, uneven filling of the orbitals or slight distortion can give a site a gradient or an asymmetry that the structure's symmetry forbids.", "The remaining notes are on the crystal's structure and ground state.", "r²SCAN puts the magnetic metals Cr, Fe and Co too low in energy beside many of their compounds, so one that has been made can seem unstable, most of all where that element is among its competing phases. r²SCAN puts grey tin, the reference for Sn, about 0.1 eV per atom too far below white tin, the metal (against the real difference in Mehl et al., arXiv:2010.07168). So a metal's formation energy can be about 0.1 eV too high for each Sn atom, as our fit to measured intermetallics also finds, with a wide scatter. That changes its energy above the hull only where elemental Sn is a competing phase.", "r²SCAN can give a metal moments that are too large, or that the real one lacks, and can choose the wrong order."], "caution": "The crystal's structure or ground state is in some doubt; see the notes after the results.", "structure": {"cell": {"a": 5.176, "b": 4.36, "c": 9.415, "beta": 92.11}, "sites": [["Fe", "1a", 0, 0, 0], ["Fe", "1c", 0, 0, 0.5], ["Fe", "1d", 0.5, 0, 0], ["Co", "1g", 0.5, 0, 0.5], ["Co", "2m", 0.225, 0, 0.7443], ["Sn", "2m", 0.2703, 0, 0.2501], ["Sn", "2n", 0.2444, 0.5, 0.9079], ["Sn", "2n", 0.2599, 0.5, 0.586]], "relaxed_in": "r²SCAN", "starting_structure": "a calculated one from the Materials Project"}, "values": {"sites": {"Sn1": {"isomer_shift_mm_per_s": 1.95, "quadrupole_splitting_mm_per_s": -3.58, "Vzz_1e21_V_per_m2": 43.2, "asymmetry": 0.04, "Vzz_axis": "along b", "contact_hyperfine_field_T": null}, "Sn2": {"isomer_shift_mm_per_s": 1.76, "quadrupole_splitting_mm_per_s": 1.75, "Vzz_1e21_V_per_m2": -21.1, "asymmetry": 0.06, "Vzz_axis": "along b", "contact_hyperfine_field_T": null}, "Sn3": {"isomer_shift_mm_per_s": 1.72, "quadrupole_splitting_mm_per_s": 1.77, "Vzz_1e21_V_per_m2": -21.1, "asymmetry": 0.29, "Vzz_axis": "along b", "contact_hyperfine_field_T": null}}, "mean_isomer_shift_mm_per_s": 1.81}, "ground_state": {"method": "r²SCAN", "program": "dft", "energy_above_hull_meV_per_atom": 178, "magnetic_order": "antiferromagnetic"}, "notes_on_the_results": {"notes": ["At Sn1 the calculation gives a contact hyperfine field of size 5.9 T.", "At Sn2 the calculation gives a contact hyperfine field of zero.", "At Sn3 the calculation gives a contact hyperfine field of zero.", "By Löwdin's projections, Sn1's valence shell holds 1.56 s and 2.80 p electrons, of which the p orbital along the axis of Vzz holds 0.62 electrons, and the two across it 1.09 each on average; Sn2's valence shell holds 1.46 s and 2.91 p electrons, of which the p orbital along the axis of Vzz holds 1.15 electrons, and the two across it 0.88 each on average; Sn3's valence shell holds 1.44 s and 2.90 p electrons, of which the p orbital along the axis of Vzz holds 1.15 electrons, and the two across it 0.88 each on average. These counts move charge from anions to cations, so they compare only between sites with like neighbours, and to about 0.03 electron. In our tests such counts followed large changes of a gradient, but not always those of about 10%. In a few test crystals an s electron was worth about +3.6 mm/s of shift, and a p electron −0.4.", "The remaining notes are on the crystal's structure and ground state.", "Against the structure on which the magnetic orders were first compared, the lowest one's relaxation strains the crystal by up to 1.7% and shifts atoms by up to 0.09 Å."]}, "run_times": {"this_property": ["r²SCAN single point with electric field gradients, 2 runs (24 atoms, spin-polarised): 1.9 min (224 k-points) and 2.9 min (450 k-points) on 16 vCPUs (AMD EPYC).", "r²SCAN single point (24 atoms, 224 k-points, spin-polarised): 1.9 min on 16 vCPUs (AMD EPYC).", "Together these used 1.8 vCPU-hours."]}}